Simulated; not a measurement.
{"formula": "MnHP2O7", "space_group": "P2_1/c", "property": "surface energy and band edges", "of": {"face": "(0 0 1)", "termination": "Mn, with HO4 at 0.86 Å beneath it as cut"}, "method": {"name": "r²SCAN+U (U = 1.7 eV on Mn) on a slab, with HSE06 for the band edges that are marked so", "program": "dft", "known_error": "Magnets with a gap are untested, and on ten faces of other crystals ionisation energies were on average 0.8 eV too low in r²SCAN and 0.4 eV off in HSE06, and up to 1.7 and 1.1 too low. No slab in those tests had a U."}, "notes": ["The slab was started in the crystal's magnetic order, and no other was tried at the face.", "The band edges are the crystal's own, and leave out the face's states in the gap.", "The moments are sizes, for each element's outermost atoms, however deep those lie. Each is within a sphere whose radius is about 0.4 of its atom's shortest bond, so a change in that bond at the face changes the value by that alone.", "The cut isn't flat, but goes round some atoms.", "The cut breaks 9.6 Mn–O (1.89 to 2.13 Å) bonds per nm², for the two new faces together.", "The slab is bare and stoichiometric. A learned potential (PET-OMat) chose its cut and starting positions, from which r²SCAN+U relaxed it, with its middle held. A reconstruction may have been missed.", "The remaining notes are on the crystal's structure and ground state.", "In our tests on oxides, the gap in r²SCAN with a U missed measured ones by 0.5 eV on average, and was about as often too wide as too narrow.", "r²SCAN+U can choose the wrong magnetic order, or give one to a crystal that really has none."], "caution": "Some of these results are doubtful; see the notes after them.", "values": {"surface_energy_J_per_m2": 0.64, "ionisation_energy_eV": 8.06, "electron_affinity_eV": 5.9, "ionisation_energy_hse06_eV": 9.02, "electron_affinity_hse06_eV": 5.26, "gap_at_face_eV": 1.97, "empty_surface_states_below_conduction_bottom_eV": 0.19, "tensile_surface_stress_averaged_over_directions_N_per_m": 0.6, "outer_atoms_move_out_from_slab_middle_A": {"Mn": -1.24}, "moment_within_spheres_of_topmost_atoms_μB": {"Mn": 3.25}, "their_moment_within_spheres_in_the_crystal_μB": {"Mn": 3.32}}, "structure": {"cell": {"a": 4.943, "b": 12.65, "c": 8.598, "beta": 113.48}, "sites": [["Mn", "4e", 0.133, 0.1265, 0.0059], ["H", "4e", 0.4835, 0.1708, 0.609], ["P", "4e", 0.1777, 0.6762, 0.2415], ["P", "4e", 0.4024, 0.0377, 0.7516], ["O", "4e", 0.0762, 0.1499, 0.2084], ["O", "4e", 0.0915, 0.7486, 0.5929], ["O", "4e", 0.1904, 0.0999, 0.8035], ["O", "4e", 0.254, 0.5694, 0.1652], ["O", "4e", 0.3065, 0.5123, 0.5974], ["O", "4e", 0.4534, 0.0916, 0.6063], ["O", "4e", 0.4586, 0.709, 0.388]], "relaxed_in": "r²SCAN+U (U = 1.7 eV on Mn)", "starting_structure": "a measured one from the Crystallography Open Database", "slab": {"atoms": 264, "thickness_A": 23.7, "surface_cell": {"a": 9.89, "b": 12.65, "gamma": 90.0}}}, "ground_state": {"method": "r²SCAN+U", "program": "dft", "energy_above_hull_meV_per_atom": 0, "magnetic_order": "antiferromagnetic"}, "notes_on_the_results": {"notes": ["Relaxing moves Mn atoms by up to 1.5 Å, so the values are of a face that has rearranged, and may no longer end as it was cut.", "In HSE06 the crystal and the slab may have their open shells in different states, so its band edges are less sure.", "In the slab's middle, the orbitals that have a U started from the crystal's own filling. Near its faces they went on from a thinner slab's, which had started from that too. The free atoms were slightly shaken. Some or all of the outer Mn ions ended in another filling than the crystal's. The outer ions' other fillings weren't searched, and one may lie lower.", "Another cut of this face gives 0.61 J/m²."]}, "run_times": {"this_property": ["The learned potential PET-OMat, first guess at the structure, which DFT may not use (88 atoms): 26 s on 4 vCPUs (AMD EPYC).", "The learned potential PET-OMat, screening and relaxations of candidate slabs, 6 runs: from 8 s (at most 96 atoms) to 14 min (at most 200 atoms, 4 faces) on 16 vCPUs (Intel Xeon), summing to 33 min.", "r²SCAN+U relaxation in a fixed cell, 10 runs (spin-polarised): from 4.0 min (88 atoms, 24 k-points, 7 steps) to 44 min (176 atoms, 4 k-points, cell with vacuum, 35 steps) on 16 vCPUs, summing to 2.7 h.", "r²SCAN+U single point, 14 runs (spin-polarised): from 41 s (88 atoms, 18 k-points) to 19 min (264 atoms, 6 k-points, cell with vacuum) on 16 vCPUs (Intel Xeon), summing to 94 min.", "r²SCAN+U single point with band energies, 4 runs (spin-polarised): from 31 s (88 atoms, 8 k-points, bands at 1 k-point) to 32 min (264 atoms, 6 k-points, bands at 17 k-points, cell with vacuum) on 16 vCPUs (Intel Xeon), summing to 84 min.", "HSE06 single point with band energies (88 atoms, 4 k-points, bands at 1 k-point, spin-polarised): 1.7 min on 32 vCPUs (Intel Xeon).", "HSE06 single point, 3 runs (176 atoms, 2 k-points, spin-polarised, cell with vacuum): 3.5 to 4.7 h each on 32 vCPUs (Intel Xeon), summing to 12 h.", "Together these used 475 vCPU-hours.", "These runs were for 4 cuts of its faces together."]}}